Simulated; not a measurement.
{"formula": "MnSnRuO6", "space_group": "P4_2nm", "property": "electronic permittivity and Born charges", "method": {"name": "HSE06 perturbation theory, with the ions held, on the structure from r²SCAN+U (U = 1.7 eV on Mn), in its magnetic order", "program": "dft", "known_error": "In our tests of HSE06 on 15 magnetic insulators, beside four in which it gave no value or didn't finish, the electronic permittivity was typically 6% from the measured one, and no crystal's mean error was much over 10%, except in two compounds of Eu, whose values were 20 and 51% too high, but no tested crystal had a moment on a 4d or 5d metal."}, "notes": ["The indices and the reflectance, at normal incidence, hold well below the gap and above the vibrations, and the polarisability is by Clausius and Mossotti's relation. A single permittivity is a mean over directions, and the single index and the reflectance follow from the mean electronic permittivity. The principal indices are listed lowest first, and the birefringence is their spread.", "Tensors have x along a and y in the plane of a and b, and a Born tensor is that of the atom at its site's listed position, with a row for each direction of the field. An element's sites are numbered in the structure's order.", "The structure's stability wasn't tested in HSE06.", "The values leave out spin–orbit coupling.", "The remaining notes are on the crystal's structure and ground state.", "The magnetic orders were compared without spin–orbit coupling, which is strong on Ru, and can change which is lowest.", "r²SCAN+U can choose the wrong magnetic order, or give one to a crystal that really has none."], "caution": "Some of these results are doubtful; see the notes after them.", "values": {"electronic_permittivity": 7.19, "refractive_index": 2.68, "principal_refractive_indices": [2.594, 2.594, 2.846], "birefringence": 0.252, "reflectance_below_the_gap": 0.208, "electronic_polarisability_Å3_per_formula_unit": 15.5, "electronic_permittivity_tensor": [[6.73, 0, 0], [0, 6.73, 0], [0, 0, 8.1]], "born_charges_e": [{"site": "Mn", "mean": 4.94, "tensor": [[4.71, -0.9, 0], [-0.9, 4.71, 0], [0, 0, 5.41]]}, {"site": "Sn", "mean": 4.91, "tensor": [[4.88, -0.61, 0], [-0.61, 4.88, 0], [0, 0, 4.98]]}, {"site": "Ru", "mean": 4.73, "tensor": [[4.52, -2.23, 0], [-2.23, 4.52, 0], [0, 0, 5.14]]}, {"site": "O1", "mean": -2.3, "tensor": [[-1.9, -0.79, -0.16], [-0.79, -1.9, -0.16], [-0.02, -0.02, -3.11]]}, {"site": "O2", "mean": -2.28, "tensor": [[-2.34, -1.19, 0.29], [-1.19, -2.34, 0.29], [0.61, 0.61, -2.15]]}, {"site": "O3", "mean": -2.71, "tensor": [[-2.81, -1.72, -0.48], [-1.72, -2.81, -0.48], [-0.47, -0.47, -2.51]]}]}, "structure": {"cell": {"a": 4.574, "c": 9.219}, "sites": [["Mn", "2a", 0, 0, 0], ["Sn", "2a", 0, 0, 0.3329], ["Ru", "2a", 0, 0, 0.6663], ["O", "4c", 0.1839, 0.1839, 0.8387], ["O", "4c", 0.2007, 0.2007, 0.5031], ["O", "4c", 0.1961, 0.1961, 0.1583]], "relaxed_in": "r²SCAN+U (U = 1.7 eV on Mn)", "starting_structure": "a calculated one from the Alexandria database"}, "ground_state": {"method": "r²SCAN+U", "program": "dft", "energy_above_hull_meV_per_atom": 46, "magnetic_order": "ferrimagnetic"}, "notes_on_the_results": {"notes": ["Where the gap without exact exchange is narrow or closed, as it is here, HSE06's electronic permittivity can be far off.", "The remaining notes are on the crystal's structure and ground state.", "The crystal has moments on Ru, which has no U, and in our tests on such compounds so narrow a gap in r²SCAN+U was typically a seventh of HSE06's."]}, "run_times": {"this_property": ["HSE06 single point (18 atoms, 75 k-points, spin-polarised): 3.3 min on 16 vCPUs (Intel Xeon).", "HSE06 DFPT permittivity and Born charges with their ground state (18 atoms, 75 k-points, further k-points of its own for the field's response, spin-polarised): 8.8 min on 32 vCPUs (Intel Xeon).", "Together these used 5.5 vCPU-hours."]}}